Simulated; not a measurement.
{"formula": "HgZn2Se3", "space_group": "Cc", "property": "point defect", "of": {"defect": "interstitial Zn"}, "method": {"name": "HSE06 supercell at one k-point, with the atoms held where r²SCAN+rVV10 left them after a search in PBEsol, and corrected for its size", "program": "VASP 6.6.1, with our DFT code for the band gap and the permittivities, and pydefect 0.10.1 for the correction", "known_error": "This sort of defect wasn't checked systematically, but donors' levels deeper than 0.1 eV were 0.3 eV from measured ones on average, and anion vacancies' 0.5 eV."}, "notes": ["Charges from +2 to 0 were calculated, in a supercell of 48 atoms whose images lie 10.8 Å apart. There, at one mean-value k-point, away from Γ, VASP relaxed seven defect structures with PBEsol, and then, with r²SCAN+rVV10, the best at each charge that the defect held. A relaxation stops, often at its first step in the second functional, once it is predicted to gain under 4 meV more in the first or 8 meV in the second, and that gain is counted. One that runs out of steps may have up to 50 meV left. The size correction (after Kumagai and Oba) uses a static permittivity of 12.6 to 13.4 by axis.", "Only its likeliest places were calculated, so a lower one may have been missed. Only the nearest neighbours are listed, so longer bonds may be left out.", "A shallow level's depth isn't the hybrid's own, since the model takes its mass and permittivity from the study in r²SCAN.", "The remaining notes are on the crystal's structure and ground state.", "Without spin–orbit coupling, a narrow gap in r²SCAN+rVV10 of a compound of Sb, Te, Hg or Tl can be too wide as well as too narrow.", "With spin–orbit coupling a gap in r²SCAN+rVV10 is usually too narrow, so it needn't be nearer the real one than the gap without."], "caution": "Some of these results are doubtful; see the notes after them.", "structure": {"cell": {"a": 7.094, "b": 12.335, "c": 7.073, "beta": 109.09}, "sites": [["Hg", "4a", 0, 0.0873, 0], ["Zn", "4a", 0.0025, 0.417, 0.0037], ["Zn", "4a", 0.0034, 0.2545, 0.5056], ["Se", "4a", 0.1055, 0.4184, 0.3698], ["Se", "4a", 0.1379, 0.2629, 0.8726], ["Se", "4a", 0.1405, 0.0947, 0.3961]], "relaxed_in": "r²SCAN+rVV10", "starting_structure": "a calculated one from the Alexandria database"}, "values": {"host_band_gap_eV": 1.44, "stable_charges": [2, 1, 0], "further_charges_may_be_stable": true, "transition_levels": [{"charges": "+2/+1", "above_valence_band_eV": 1.41, "below_conduction_band_eV": 0.03, "kind": "shallow donor"}, {"charges": "+1/0", "above_valence_band_eV": 1.44, "below_conduction_band_eV": 0.0, "kind": "shallow donor"}]}, "ground_state": {"method": "r²SCAN+rVV10", "program": "our DFT code", "energy_above_hull_meV_per_atom": 15, "magnetic_order": "none"}, "notes_on_the_results": {"notes": ["VASP then ran HSE06 on two of the defect's structures and on the perfect cell, with the atoms held. Those are the states that were stable in r²SCAN or might become so, and the hybrid hasn't tested any other charge. The valence-band top is the perfect cell's highest level, moved by r²SCAN's step from its k-point to the true top, and the gap of 1.4 eV is HSE06's by our DFT code. These values leave out spin–orbit coupling, which narrows the ground state's gap by 0.11 eV.", "As the Fermi level rises through the gap, the defect's charge goes from +2 to +1, then 0. (+2/+1) is shallow: no deeper state of its electron was found, and a hydrogen-like model with a calculated band mass of 0.099 free-electron masses binds it by roughly 0.033 eV. (+1/0) is shallow: no deeper state of its electron was found, and a hydrogen-like model with a calculated band mass of 0.099 free-electron masses binds it by under 0.01 eV. No negative state was found to be stable in the gap.", "Counting from the valence-band top, the study from r²SCAN+rVV10's energies, in the same gap, has (+2/+1) shallow, about 0.033 eV from the conduction-band bottom by a hydrogen-like model; (+1/0) shallow, under 0.01 eV from the conduction-band bottom by a hydrogen-like model.", "At a charge of +2, it has 4 Se at 2.46 to 2.56 Å, 1 Zn at 3.00 Å and 1 Hg at 3.01 Å.", "In HSE06 some of the charge is in a band at a charge of +1, so that state is left out.", "No run was made at a negative charge, since the search stops where PBEsol shows no level of the defect's own for more electrons, so such a state isn't ruled out.", "These further numbers aren't settled. A state at a charge of +1 isn't counted, since some of the charge is in a band. If it is counted, then by HSE06's own states, at +2 and +1, (+2/+1) lies 0.67 eV inside the conduction band. The energy of so spread an electron depends on the cell. At its one k-point, the perfect crystal's lowest empty level lies 1.10 eV above the conduction-band bottom, and the electron gains up to 0.11 eV by exchange with itself."]}, "run_times": {"this_property": ["Our DFT code, r²SCAN single point, 2 runs (12 atoms): 14 s (36 k-points) and 34 s (135 k-points) on 4 vCPUs (AMD EPYC).", "Our DFT code, r²SCAN single point with band energies (12 atoms, 100 k-points, bands at 150 k-points): 22 s on 16 vCPUs (AMD EPYC).", "Our DFT code, r²SCAN single point with band energies, 2 runs (12 atoms): 22 s (4×4×4 k-mesh, bands at 4 k-points) and 26 s (100 k-points, bands at 5 k-points) on 4 vCPUs (AMD EPYC).", "Our DFT code, HSE06 single point (12 atoms, 4×4×4 k-mesh): 2.6 min on 16 vCPUs (AMD EPYC).", "Our DFT code, r²SCAN DFPT Γ-point phonons, permittivity and Born charges with their ground state (12 atoms, 100 k-points, further k-points of its own for the field's response): 3.1 min on 16 vCPUs (AMD EPYC).", "pydefect, finite-size charge corrections, 11 runs: 2 to 4 s each on 4 vCPUs, summing to 26 s.", "Its runs, timed or not, include those on the perfect crystal, and the semilocal search for the defect's structures."]}}